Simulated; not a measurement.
{"formula": "Ca2Y3Si3O13", "space_group": "P6_3/m", "property": "magnetic ground state among collinear orders", "method": {"name": "r²SCAN", "program": "dft", "known_error": "On insulators without a U in our tests, it told rightly whether a magnet has a net moment or is an antiferromagnet in 124 of 135, missed measured ordered moments by 0.4 μB on average, and gave an order to 9 of 22 that really have none. Its competing phases and elements may have used any of our builds. Put on one zero, their energies agreed within 0.13 meV per atom in nine of ten, but about one magnetic run in fifty ended in another state."}, "notes": ["The moments are spins alone, and a site's is that within a sphere whose radius is about 0.4 of its atom's shortest bond.", "A label such as O1 counts that element's sites, in the structure's order.", "Where the moments lie on non-metals, the gap in r²SCAN can be far narrower than a hybrid functional's."], "caution": "Some of these results are doubtful; see the notes after them.", "structure": {"cell": {"a": 9.392, "c": 6.848}, "sites": [["Ca", "4f", "1/3", "2/3", 0.0023], ["Y", "6h", 0.0057, 0.2567, 0.25], ["Si", "6h", 0.3873, 0.3651, 0.25], ["O", "2a", 0, 0, 0.25], ["O", "6h", 0.1755, 0.7008, 0.25], ["O", "6h", 0.5275, 0.1147, 0.25], ["O", "12i", 0.0891, 0.3277, 0.5647]], "relaxed_in": "r²SCAN", "starting_structure": "a calculated one from the Materials Project"}, "values": {"magnetic_order": "ferromagnetic", "kind_of_order_is_decided_in_this_method": false, "net_moment_μB_per_formula_unit": 1.0, "magnetisation_T": 0.045, "site_moments_μB": {"O1": 0.77}, "list_of_orders": [{"order": "parallel spins", "energy_meV_per_magnetic_atom": 0}, {"order": "spins opposed in none of the O1–O1 pairs at 3.42 Å and 2/3 at 9.39 Å", "energy_meV_per_magnetic_atom": 0.1}, {"order": "spins opposed in half of the O1–O1 pairs at 3.42 Å and none at 9.39 Å", "energy_meV_per_magnetic_atom": 5.8}, {"order": "spins opposed in half of the O1–O1 pairs at 3.42 Å and 2/3 at 9.39 Å", "energy_meV_per_magnetic_atom": 5.9}, {"order": "spins opposed in all of the O1–O1 pairs at 3.42 Å and none at 9.39 Å", "energy_meV_per_magnetic_atom": 12.0}]}, "ground_state": {"method": "r²SCAN", "program": "dft", "energy_above_hull_meV_per_atom": 37}, "notes_on_the_results": {"notes": ["By their coarse meshes of k-points, the list's energies can be several meV off.", "The magnetic order is undecided, since the lowest states are too close to rank with confidence. One of them has opposed spins and no net moment, and the values are for another.", "This is the lowest state found from seven collinear starts. The list's distances and energies, per magnetic atom, are from rougher runs with fewer k-points, on the structure relaxed from parallel spins. With the full k-points, and relaxed only where that promised a gain, the best other state lies 0.1 meV per magnetic atom higher. The list leaves out further states, from +12.0 up. The atoms that count as magnetic here are 8% of the O."]}}